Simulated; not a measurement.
{"formula": "YScO3", "space_group": "Imma", "property": "dielectric response", "method": {"name": "r²SCAN perturbation theory, at 0 K", "program": "dft", "known_error": "In our tests against measurements, in r²SCAN, electronic permittivities under 5, in transition metals' compounds, were typically 10% off (4 crystals)."}, "notes": ["The indices and the reflectance, at normal incidence, hold well below the gap and above the vibrations, and the polarisability is by Clausius and Mossotti's relation. A single permittivity is a mean over directions, and the single index and the reflectance follow from the mean electronic permittivity. The principal indices are listed lowest first, and the birefringence is their spread.", "Tensors have x along a and y in the plane of a and b, and a Born tensor is that of the atom at its site's listed position, with a row for each direction of the field. An element's sites are numbered in the structure's order.", "The listed frequencies are harmonic, at Γ and transverse, with each degenerate set given once, and a negative one is imaginary. Stability away from Γ wasn't calculated.", "The remaining notes are on the crystal's structure and ground state.", "The gap in r²SCAN is typically 20 to 30% too narrow, by our tests."], "caution": "The crystal's structure or ground state is in some doubt; see the notes after the results.", "values": {"static_permittivity": null, "electronic_permittivity": 4.34, "ionic_permittivity": null, "refractive_index": 2.08, "principal_refractive_indices": [2.061, 2.078, 2.113], "birefringence": 0.052, "reflectance_below_the_gap": 0.124, "electronic_polarisability_Å3_per_formula_unit": 7.87, "static_permittivity_tensor": null, "electronic_permittivity_tensor": [[4.32, 0, 0], [0, 4.25, 0], [0, 0, 4.47]], "born_charges_e": [{"site": "Y", "mean": 3.8, "tensor": [[3.89, 0, 0], [0, 3.29, 0], [0, 0, 4.21]]}, {"site": "Sc", "mean": 3.96, "tensor": [[3.76, 0, 0], [0, 4.15, 0.25], [0, 0.29, 3.97]]}, {"site": "O1", "mean": -2.58, "tensor": [[-1.85, 0, 0], [0, -3.06, 0], [0, 0, -2.83]]}, {"site": "O2", "mean": -2.59, "tensor": [[-2.9, 0, -0.47], [0, -2.19, 0], [-0.44, 0, -2.67]]}], "infrared_active_frequencies_cm-1": [-101, 205, 251, 255, 259, 299, 317, 365, 414, 429, 465, 525, 583], "permittivity_that_each_adds": null, "other_optical_frequencies_cm-1": [124, 185, 195, 218, 294, 306, 381, 413, 432, 437, 440, 484, 540, 704], "highest_polar_longitudinal_frequency_cm-1": 725}, "structure": {"cell": {"a": 5.605, "b": 8.101, "c": 5.509}, "sites": [["Y", "4e", 0, 0.25, 0.4657], ["Sc", "4a", 0, 0, 0], ["O", "4e", 0, 0.25, 0.8648], ["O", "8g", 0.25, 0.0775, 0.25]], "relaxed_in": "r²SCAN", "starting_structure": "a calculated one from the Alexandria database"}, "ground_state": {"method": "r²SCAN", "program": "dft", "energy_above_hull_meV_per_atom": 83, "magnetic_order": "none"}, "notes_on_the_results": {"notes": ["The static permittivity is too unsure to count as a result. A vibration at Γ is imaginary, at 101i cm⁻¹, so in r²SCAN the crystal would distort, unless zero-point motion or heat holds it. The ions' response holds only at a minimum. Moving the atoms along the vibration at 101i cm⁻¹ would lower the space group to Ima2. From the electrons and the real vibrations alone, the static permittivity would be 13.3 along a, 25.1 along b and 16.0 along c, with a mean of 18.2. That leaves out a polar vibration that came out imaginary or at zero, so a real crystal's value may be far higher for a field along that vibration's dipole.", "The lowest optical vibration's kinetic energy is 73% O and 24% Y, and the highest one's 100% O.", "By site, the lowest vibration's kinetic energy is 68% O1 and 24% Y.", "The structure's symmetry forbids piezoelectricity.", "The remaining notes are on the crystal's structure and ground state.", "Another structure of this formula, one from the Materials Project in space group Pnma, lies 67 meV per atom below the crystal."]}, "run_times": {"this_property": ["r²SCAN DFPT Γ-point phonons, permittivity and Born charges with their ground state (10 atoms, 72 k-points, further k-points of its own for the field's response): 14 s on 16 vCPUs (AMD EPYC)."]}}